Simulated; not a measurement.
{"formula": "Rb2MoS4", "space_group": "Pnma", "property": "refractive index and optical absorption", "method": {"name": "r²SCAN+rVV10 by independent particles, moved to HSE06's gap, without excitons, local fields, phonons or spin–orbit coupling", "program": "dft", "known_error": "In our tests on 54 crystals with direct gaps over 1.2 eV, it missed the refractive index measured below the gap by 3% on average, while Abbe numbers were about a quarter too high, and absorption near the edge was often only half the measured."}, "notes": ["The onsets share the error of HSE06's gap. In our tests on 150 semiconductors to which it gave 1 to 4 eV, HSE06 missed the measured gap by 0.3 eV on average, and was up to about 1 eV too narrow in ionic ones.", "The remaining notes are on the crystal's structure and ground state.", "The gap in r²SCAN+rVV10 is typically 20 to 30% too narrow, by our tests."], "values": {"refractive_index_at_long_wavelengths": 2.31, "electronic_permittivity": 5.35, "refractive_index_at_589_nm": 2.64, "refractive_index_at_589_nm_by_polarisation": {"along a": 2.58, "along b": 2.68, "along c": 2.66}, "birefringence_at_long_wavelengths": 0.038, "birefringence_at_589_nm": 0.103, "abbe_number": null, "onset_of_direct_absorption_at_1_per_μm_eV": 2.45, "onset_above_band_gap_eV": 0.15, "onset_of_direct_absorption_at_10_per_μm_eV": 2.69, "direct_absorption_at_589_nm_per_μm": 0, "efficiency_of_an_ideal_solar_cell_0.5_μm_thick_by_direct_absorption_percent": 13.2}, "structure": {"cell": {"a": 9.619, "b": 6.964, "c": 12.34}, "sites": [["Rb", "4c", 0.0413, 0.25, 0.1654], ["Rb", "4c", 0.3404, 0.25, 0.8909], ["Mo", "4c", 0.2513, 0.25, 0.5733], ["S", "4c", 0.2128, 0.25, 0.3988], ["S", "4c", 0.4757, 0.25, 0.6084], ["S", "8d", 0.1544, 0.5032, 0.6446]], "relaxed_in": "r²SCAN+rVV10", "starting_structure": "a measured one from the Crystallography Open Database"}, "ground_state": {"method": "r²SCAN+rVV10", "program": "dft", "energy_above_hull_meV_per_atom": 0, "magnetic_order": "none"}, "notes_on_the_results": {"notes": ["Every transition is moved up by 0.56 eV, which makes the least direct gap 2.29 eV, as in HSE06. That is also its band gap.", "The transition across r²SCAN+rVV10's least direct gap, at Γ, is forbidden or nearly so: its Kane energy 2|p|²/m is under 0.01 eV. The first transition at that point whose mean Kane energy is 1 eV or more lies 0.33 eV higher.", "Some polarisation reaches 1 per μm at 2.39 eV, and at 2.66 eV all of them do, a spread of 0.28 eV. By axis, it is first reached at 2.66 eV along a, 2.39 eV along b and 2.48 eV along c.", "Up to 9 eV, the mean ε₂, smoothed, has peaks of 7.0 at 2.9 eV, 7.2 at 4.3 eV, 4.2 at 5.4 eV and 4.9 at 6.4 eV.", "The mean index rises by 0.5841 from 656 to 486 nm, for an Abbe number of 2.8, which doesn't count, since the crystal absorbs at or near those wavelengths.", "Sunlight (AM1.5G) offers 9.1 mA/cm² above the band gap of 2.29 eV, of which a film 500 nm thick on a mirror, with no reflection at its front, absorbs 7.2. With only the radiative loss of a perfect absorber with that gap, a film's efficiency would be 13.2%."]}, "run_times": {"this_property": ["HSE06 single point with band energies (28 atoms, 12 k-points, bands at 6 k-points): 63 s on 32 vCPUs (AMD EPYC).", "r²SCAN+rVV10 single point with independent-particle optics, 2 runs (28 atoms, 24 k-points): 31 s (1 k-point for the optics, 72 empty bands) and 6.9 min (165 empty bands) on 16 vCPUs (AMD EPYC).", "Together these used 2.5 vCPU-hours."]}}